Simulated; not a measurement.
{"formula": "Cs2Ag2UTe4", "space_group": "C2/m", "property": "magnetic ground state among collinear orders", "method": {"name": "r²SCAN+rVV10", "program": "dft", "known_error": "On compounds of Ce, Yb and the actinides in our tests, it told rightly whether a magnet has a net moment or is an antiferromagnet in 29 of 41, and gave moments to 30 of 43 that have no magnetic order. Its competing phases and elements may have used any of our builds. Put on one zero, their energies agreed within 0.13 meV per atom in nine of ten, but about one magnetic run in fifty ended in another state."}, "notes": ["The moments are spins alone, and a site's is that within a sphere whose radius is about 0.4 of its atom's shortest bond.", "A label such as Te1 counts that element's sites, in the structure's order.", "The values with spin–orbit coupling rest on a further run, with no atom moved and the spins started along c. All the others leave it out. A small change in an actinide's spin doesn't show that the coupling matters little.", "A partly filled 5f shell has several states in r²SCAN, and a calculation can end in one that is up to 0.1 eV per atom above the lowest, with another gap and another ranking of the magnetic orders.", "The moments on uranium are the spins alone, without the orbital moment, which opposes the spin and is usually as large or larger. The real moments on uranium, and their order, may be quite different, or they may vanish.", "With spin–orbit coupling a gap in r²SCAN+rVV10 is usually too narrow, so it needn't be nearer the real one than the gap without."], "caution": "Some of these results are doubtful; see the notes after them.", "values": {"magnetic_order": "ferromagnetic", "kind_of_order_is_decided_in_this_method": false, "net_moment_μB_per_formula_unit": 2.0, "magnetisation_T": 0.074, "site_moments_μB": {"U": 2.19, "Te1": -0.05, "Te2": -0.05}, "with_spin_orbit": {"sizes_of_spin_moments_μB": {"U": 2.1}, "net_spin_moment_μB_per_formula_unit": 1.94}, "without_it_on_the_same_k_points": {"sizes_of_spin_moments_μB": {"U": 2.19}, "net_spin_moment_μB_per_formula_unit": 2.0}, "list_of_orders": [{"order": "spins opposed in half of the U–U pairs at 4.55 Å, 3/4 at 8.61 Å and 1/4 at 8.81 Å", "energy_meV_per_magnetic_atom": -17.4}, {"order": "spins opposed in all of the U–U pairs at 4.55 Å, half at 8.61 Å and half at 8.81 Å", "energy_meV_per_magnetic_atom": -13.0}, {"order": "spins opposed in none of the U–U pairs at 4.55 Å, all at 8.61 Å and none at 8.81 Å", "energy_meV_per_magnetic_atom": -3.8}, {"order": "spins opposed in none of the U–U pairs at 4.55 Å, all at 8.61 Å and all at 8.81 Å", "energy_meV_per_magnetic_atom": -3.5}, {"order": "parallel spins", "energy_meV_per_magnetic_atom": 0}]}, "structure": {"cell": {"a": 16.6, "b": 4.553, "c": 10.477, "beta": 127.65}, "sites": [["Cs", "4i", 0.3675, 0, 0.4393], ["Ag", "4i", 0.307, 0, 0.9931], ["U", "2a", 0, 0, 0], ["Te", "4i", 0.0857, 0, 0.8069], ["Te", "4i", 0.3561, 0, 0.7786]], "relaxed_in": "r²SCAN+rVV10", "starting_structure": "a calculated one, made by putting other elements into a structure from the Materials Project or the Crystallography Open Database and relaxing it with the learned potential PET-OMat"}, "ground_state": {"method": "r²SCAN+rVV10", "program": "dft", "energy_above_hull_meV_per_atom": 8}, "notes_on_the_results": {"notes": ["By their coarse meshes of k-points, the list's energies can be several meV off.", "The crystal lies 8 meV per atom above another structure of this formula, one from Alexandria in space group C2/m too but with its atoms arranged differently.", "The magnetic order is undecided, since an order that lay near or below parallel spins in rougher runs has no final run on this structure. The values are for the lowest that has one.", "This is the lowest state found from seven collinear starts. The list's distances and energies, per U, are from rougher runs with fewer k-points, on the structure to which parallel spins first relaxed. With the two compared states relaxed and with the full k-points, the best other state lies 1.8 meV per U higher. The list leaves out further states, from +11.7 up. In the list, the states at −3.8, −3.5 and 0 are metals.", "Parallel spins gain 13.9 meV per U in another structure, to which an opposed order led. Much of that gain may come from another filling of the f orbitals, and not from the atoms' moves.", "Another order, which lay 3.8 meV per U below parallel spins in the rougher runs, has no final run on this state's structure. So their lead may be smaller.", "In r²SCAN+rVV10, a gap as narrow as this crystal's is often half the real one, or less."]}}